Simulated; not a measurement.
{"step": "C–O + H₂O → C–OH + H–O", "site": "one of the stack's own C–O bonds", "place": "0.4 Å into the amorphous SiO₂ from interface 1, 4H-SiC(1-100) under SiO₂", "stack": "SiO₂ on 4H-SiC(1-100)", "series": ["the reactions of one bond (at C155–O200, one of the stack's own C–O bonds) in a stack of SiO₂ on 4H-SiC(1-100), by the reagent"], "model": "The clean cell has 265 atoms and is 12.3 × 10.1 Å in the plane. It repeats 13 Å of 4H-SiC and 12 Å of amorphous SiO₂, with no vacuum. In the plane the 4H-SiC has r²SCAN's lattice constant (a = 3.078 Å). The film is one small, fully bonded network of about 2.2 g/cm³, which stands in for the glass. Interface 1 has seven Si–O, four C–Si and three C–O bonds to the film. Interface 2 has seven Si–O, five C–Si and two C–O bonds to the film. The cell is one of 48 networks that were annealed by switching bonds under a model of springs, with four H atoms on chosen sorts of site. The learned potential PET-MAD relaxed the lowest, and r²SCAN chose among eight for a low energy, a clean gap, a small field in the channel and a usual density. The cell was aged until 47 anneals and pushes with PET-MAD proposed nothing that r²SCAN put 0.01 eV lower. r²SCAN then relaxed its atoms and its period. A real interface has many local structures, and this is only one.", "method": "Plane-wave PAW DFT in our DFT code, with waves that fade out about a cutoff of 510 eV and end at 561, the one k-point (¼, ¼, ¼) and 0.01 eV of Gaussian smearing. A model of springs sketched routes for this step, with its possible partners and the sides from which they meet. A learned potential followed those, and proposed 2 routes. The meta-GGA r²SCAN took a single point at each one's top, and relaxed the ends of each, with all atoms free in a fixed lattice. It ran a climbing-image nudged elastic band of five inner images on 1 of them. The screened hybrid HSE06 then relaxed that route's ends and band again. The values in the double range-separated hybrid HISS are single points on HSE06's structures. The values in r²SCAN+rVV10 and the GGA RPBE are single points on r²SCAN's structures. The periodic images of each stage's fitted dipole are removed by this study's own model of layered dielectrics. Every functional's start, top and end were solved with a search for lower electronic states. This is one step at one site of one model, and another mechanism can be lower. The energies have no vibrations, tunnelling or temperature.", "known_errors": "Against 10 measured activation energies of H₂'s reaction with dangling bonds and of the H's loss, with zero-point terms, HSE06 was 0.35 eV off on average (16% of their size). That missed our marks, but beat predicting no change between like cases. The others' mean misses were: HISS 0.36 eV (17%), r²SCAN 0.39 eV (18%). At the Si and Ge of a channel, its barriers counted from H₂ in the gas were on average 0.33 eV too low (21%), and its energies to free an H atom 0.48 eV too high (18%). Some of the measured barriers count from H₂ dissolved in the oxide, which could move that first error by 0.1 eV (6%) either way. Those are all in Si, SiGe, SiC or SiO₂, and no other material's, passivant's or step's energy was checked. In 162 cases drawn at random, a wider search from another seed found a top over 0.1 eV lower in r²SCAN for 11, by up to 1.05 eV (65% of its barrier). In 124 cases, VASP's r²SCAN barrier on the same structures differed by 0.01 eV on average (0.9%).", "notes": ["In HSE06 and r²SCAN an atom over 5 Å away moves by over 0.4 Å between the ends, so the energies may include a change in the stack itself.", "In HSE06 the path passes a well of at least 0.49 eV, so it is more than one step, and only one of its tops was climbed.", "In r²SCAN another route's start, with the reactants placed otherwise, lies 0.09 eV under this one's, so the barrier from there is that much higher.", "In r²SCAN another route's end, with the products placed otherwise, lies 0.08 eV under this one's, so the barrier from there is that much higher."], "conventions": "The reaction energy is the end's less the start's. Each is this route's own local minimum, with the reactants or the products side by side, and their lowest form can lie well under it. Atoms keep their numbers in the clean stack, but for added ones and the site's own H, which follow those, and z runs across the layers. Each near atom is given in one periodic image, so a bond may cross the cell's edge. An IAO charge is an atom's charge in our DFT code's intrinsic atomic orbitals.", "bonds_in_HSE06": {"broken": ["C155–O200", "O266–H268"], "formed": ["C155–O266", "O200–H268"]}, "barrier_eV": {"HSE06": 2.1, "HISS": 2.26, "r²SCAN": 1.83, "r²SCAN+rVV10": 1.83, "RPBE": 1.71}, "reverse_barrier_eV": {"HSE06": 1.56, "HISS": 1.64, "r²SCAN": 1.3, "r²SCAN+rVV10": 1.3, "RPBE": 1.32}, "reaction_energy_eV": {"HSE06": 0.54, "HISS": 0.61, "r²SCAN": 0.52, "r²SCAN+rVV10": 0.52, "RPBE": 0.4}, "eV over the neutral site alone and H₂O in the gas": {"start": {"HSE06": 0.67, "HISS": 0.56, "r²SCAN": 0.39, "r²SCAN+rVV10": 0.14, "RPBE": 1.25}, "top": {"HSE06": 2.77, "HISS": 2.82, "r²SCAN": 2.21, "r²SCAN+rVV10": 1.97, "RPBE": 2.96}, "end": {"HSE06": 1.21, "HISS": 1.17, "r²SCAN": 0.91, "r²SCAN+rVV10": 0.67, "RPBE": 1.64}}, "agreement_of_the_functionals": {"spread_of_the_barrier": "0.55 eV, or 26% of HSE06's barrier", "all_give_the_reaction_energy_one_sign": true}, "paths": {"HSE06": {"distance_along_it_angstrom": [0.0, 1.75, 1.87, 2.57, 4.15, 5.8, 7.46], "uncorrected_energy_eV": [0.0, 0.49, 0.64, 0.15, 0.88, 2.1, 0.54], "lengths_angstrom": {"C155–O200": [1.46, 1.5, 1.52, 1.48, 2.63, 2.4, 2.9], "C155–O266": [2.91, 2.47, 2.46, 2.64, 2.83, 2.18, 1.48], "O200–H268": [1.52, 1.36, 1.27, 1.55, 0.98, 0.99, 0.98], "O266–H268": [0.98, 1.04, 1.11, 0.98, 1.54, 1.49, 1.5]}}, "r²SCAN": {"distance_along_it_angstrom": [0.0, 1.18, 2.08, 3.02, 3.82, 4.86, 6.46], "uncorrected_energy_eV": [0.0, 0.16, 0.66, 0.94, 1.03, 1.83, 0.52], "lengths_angstrom": {"C155–O200": [1.48, 1.5, 1.55, 2.45, 2.68, 2.45, 2.9], "C155–O266": [2.92, 2.74, 2.47, 2.72, 2.72, 2.2, 1.5], "O200–H268": [1.51, 1.53, 1.27, 0.99, 0.99, 1.0, 0.98], "O266–H268": [0.98, 0.98, 1.13, 1.54, 1.56, 1.5, 1.51]}}}, "hydrogen's_vibrations_in_r²SCAN": {"moving_atoms_with_all_others_held": ["H268"], "harmonic_modes_per_cm": {"start": [834, 1239, 3259], "top": [862, 1060, 2771], "end": [826, 1040, 3208]}, "note": "The top's unstable mode needs atoms that are held here, so it isn't among these, and the top's zero-point term keeps a mode too many.", "zero_point_energy_to_add_eV": {"barrier": {"H": -0.04, "D": -0.028}, "reverse_barrier": {"H": -0.024, "D": -0.017}, "reaction_energy": {"H": -0.016, "D": -0.011}}}, "rates": {"about": "Estimates as (kT/h) exp(−barrier/kT), with any zero-point term above, and with no entropy or tunnelling. They are for atoms that already lie as at that end, so the supply of a reactant isn't in them. A barrier under 0.15 eV has none, nor has a path with no top between its ends, or an end that is held or that lies over a dip. The isotope ratio is from the harmonic partition functions of the modes above. An error of 0.1 eV is a factor of 18 at 125 °C, and of 6 at 400 °C.", "forward at 125 °C": {"log10_per_second": {"HSE06": -13.2, "HISS": -15.2, "r²SCAN": -9.7, "r²SCAN+rVV10": -9.7, "RPBE": -8.2}, "spread_in_decades": 7.0, "rate_over_that_with_D_for_every_moving_H": 1.4}, "forward at 400 °C": {"log10_per_second": {"HSE06": -2.3, "HISS": -3.5, "r²SCAN": -0.3, "r²SCAN+rVV10": -0.3, "RPBE": 0.6}, "spread_in_decades": 4.1, "rate_over_that_with_D_for_every_moving_H": 1.2}, "reverse at 125 °C": {"log10_per_second": {"HSE06": -6.5, "HISS": -7.5, "r²SCAN": -3.2, "r²SCAN+rVV10": -3.2, "RPBE": -3.5}, "spread_in_decades": 4.3, "rate_over_that_with_D_for_every_moving_H": 1.2}, "reverse at 400 °C": {"log10_per_second": {"HSE06": 1.6, "HISS": 1.0, "r²SCAN": 3.6, "r²SCAN+rVV10": 3.6, "RPBE": 3.4}, "spread_in_decades": 2.6, "rate_over_that_with_D_for_every_moving_H": 1.1}}, "electrons_in_HSE06": {"gap of 4H-SiC, eV": 3.13, "start": {"iao_charges": {"O266": -0.78, "H267": 0.37, "H268": 0.38, "C155": -0.6, "O200": -0.63}}, "top": {"iao_charges": {"O266": -0.75, "H267": 0.38, "H268": 0.39, "C155": -0.57, "O200": -0.83}, "localised orbitals over the valence edge of 4H-SiC": [{"eV": 2.02, "spin": "both", "filling": 0.0, "largest_shares": {"C155": 0.52, "O266": 0.09}}]}, "end": {"iao_charges": {"O266": -0.52, "H267": 0.39, "H268": 0.38, "C155": -0.61, "O200": -0.87}}}, "ends_in_HSE06": {"start": [{"atom": "O266", "bonds_angstrom": {"H267": 0.958, "H268": 0.976}, "bond_angles_degrees": [105.9]}, {"atom": "H267", "bonds_angstrom": {"O266": 0.958}}, {"atom": "H268", "bonds_angstrom": {"O266": 0.976}}, {"atom": "C155", "bonds_angstrom": {"O200": 1.464, "Si141": 1.866, "Si153": 1.902, "Si137": 1.932}, "bond_angles_degrees": [93.5, 106.8, 108.9, 110.1, 113.9, 122.9]}, {"atom": "O200", "bonds_angstrom": {"C155": 1.464, "Si180": 1.669}, "bond_angles_degrees": [124.2]}], "end": [{"atom": "O266", "bonds_angstrom": {"H267": 0.964, "C155": 1.476}, "bond_angles_degrees": [108.4]}, {"atom": "H267", "bonds_angstrom": {"O266": 0.964}}, {"atom": "H268", "bonds_angstrom": {"O200": 0.976}}, {"atom": "C155", "bonds_angstrom": {"O266": 1.476, "Si137": 1.876, "Si153": 1.918, "Si141": 1.933}, "bond_angles_degrees": [93.9, 107.8, 108.7, 110.1, 116.0, 120.3]}, {"atom": "O200", "bonds_angstrom": {"H268": 0.976, "Si180": 1.609}, "bond_angles_degrees": [120.2]}]}, "near_atoms_in_HSE06_angstrom": {"start": {"H268": [-0.7, -0.03, 0.29], "O200": [0.51, -0.22, -0.62], "O266": [-1.65, 0.09, 0.47], "H267": [-1.99, -0.79, 0.63], "C155": [-0.1, -0.66, -1.88], "Si180": [2.13, 0.09, -0.41], "O249": [-0.2, 2.51, -0.3], "O230": [2.27, 1.72, -0.2], "Si137": [-1.76, 0.06, -2.55], "Si141": [1.31, 0.01, -2.91], "O212": [1.1, 1.11, 2.55], "O257": [-0.06, -3.02, -0.27], "Si169": [1.22, 2.63, -1.06], "Si153": [-0.18, -2.56, -1.82], "O237": [-0.97, -0.2, 3.3], "O211": [2.53, -0.57, 0.98], "C156": [2.81, -0.6, -1.95], "O250": [0.54, -2.59, 2.24], "O233": [-3.34, 0.61, 2.29], "Si186": [2.43, 0.19, 2.41], "O231": [-2.73, 2.53, 0.38], "H161": [-3.44, -0.21, -0.82], "Si165": [-2.53, -0.55, 3.05], "O220": [-2.68, -1.88, 2.18], "Si184": [-2.8, 2.1, 1.95], "C160": [-3.34, -0.62, -1.83], "H162": [2.88, -2.92, -0.45], "O251": [-3.27, -2.93, -0.15], "C140": [-1.77, -3.15, -2.62], "Si158": [-3.31, -2.48, -1.73], "Si166": [-2.94, -3.27, 1.41]}, "top, those over 0.1 Å from the start": {"H268": [0.0, 0.0, 0.0], "O200": [0.87, -0.48, 0.0], "O266": [-1.39, 0.22, -0.5], "H267": [-1.92, -0.38, 0.03], "C155": [-0.26, -0.75, -2.1], "Si180": [2.35, 0.12, -0.24], "Si137": [-1.87, 0.09, -2.39], "Si141": [1.3, 0.03, -2.77], "O212": [1.34, 1.1, 2.56], "O237": [-0.75, -0.25, 3.22], "O211": [3.16, -0.34, 1.06], "O250": [0.63, -2.62, 2.21], "O233": [-2.97, 0.53, 2.02], "Si186": [2.72, 0.24, 2.51], "H161": [-3.67, -0.3, -0.81], "Si165": [-2.3, -0.6, 2.97], "O220": [-2.49, -1.95, 2.15], "Si184": [-2.59, 2.1, 1.96], "C160": [-3.47, -0.67, -1.82], "Si166": [-2.84, -3.32, 1.39]}, "end, those over 0.1 Å from the start": {"H268": [0.38, -0.56, 0.34], "O200": [1.31, -0.79, 0.53], "O266": [-0.8, -0.16, -0.5], "H267": [-1.59, -0.64, -0.23], "C155": [-0.38, -0.67, -1.83], "Si180": [2.5, 0.06, -0.13], "Si137": [-1.88, 0.04, -2.71], "Si141": [1.22, 0.02, -2.67], "O212": [1.41, 1.17, 2.56], "O237": [-0.67, -0.25, 3.17], "O211": [3.52, -0.1, 1.1], "C156": [2.79, -0.6, -1.83], "O250": [0.54, -2.72, 2.3], "O233": [-2.92, 0.47, 2.0], "Si186": [2.8, 0.31, 2.52], "O231": [-2.67, 2.44, 0.36], "Si165": [-2.22, -0.63, 2.95], "O220": [-2.41, -2.0, 2.17], "Si184": [-2.56, 2.05, 1.93], "Si166": [-2.83, -3.34, 1.39]}}, "run_times": ["r²SCAN relaxation in our DFT code (265 atoms): 40 s on 16 vCPUs (AMD EPYC).", "r²SCAN single point with a search for lower states in our DFT code, 4 runs (265 to 268 atoms): 95 to 187 s each on 16 vCPUs (AMD EPYC, Intel Xeon).", "sketches of the reaction's routes from a model of springs: 4 s on 2 vCPUs (AMD EPYC).", "searches for saddles and their ends with a learned potential, and not DFT (268 atoms): 37 s on one shared H100.", "r²SCAN single point in our DFT code, 2 runs (268 atoms): 31 s each on 16 vCPUs (AMD EPYC).", "r²SCAN relaxation of a reaction's end in our DFT code, 4 runs (268 atoms): 70 to 109 s each on 16 vCPUs (AMD EPYC, Intel Xeon 6975P-C).", "r²SCAN elastic band in our DFT code (268 atoms): 1,332 s on 16 vCPUs (Intel Xeon 6975P-C).", "HSE06 relaxation in our DFT code (265 atoms): 244 s on 16 vCPUs (AMD EPYC).", "HSE06 single point with a search for lower states in our DFT code (265 atoms): 29 s on one H200.", "HSE06 relaxation of a reaction's end in our DFT code, 2 runs (268 atoms): 341 to 369 s each on 16 vCPUs (Intel Xeon 6975P-C).", "HSE06 elastic band in our DFT code (268 atoms): 2,601 s on 32 vCPUs (Intel Xeon).", "HSE06 single point with a search for lower states in our DFT code, 3 runs (268 atoms): 29 to 33 s each on one H100.", "HISS single point with a search for lower states in our DFT code, 4 runs (265 to 268 atoms): 43 to 60 s each on one H100.", "RPBE single point with a search for lower states in our DFT code, 4 runs (265 to 268 atoms): 74 to 270 s each on 16 vCPUs (AMD EPYC, Intel Xeon).", "r²SCAN+rVV10 single point with a search for lower states in our DFT code, 4 runs (265 to 268 atoms): 102 to 162 s each on 16 vCPUs (AMD EPYC, Intel Xeon).", "r²SCAN displacements of hydrogen in our DFT code, 3 runs (268 atoms): 100 to 202 s each on 16 vCPUs (AMD EPYC, Intel Xeon)."]}